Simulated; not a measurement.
{"title": "On amorphous HfF₄, one Hf atom takes 4 acac in exchange for the surface's halide", "sort": "ligand exchange", "process": "A model of a step in thermal atomic layer etching. Materials and reagents are varied systematically, so this pair needn't be a known or workable etch.", "surface": "amorphous HfF₄. The reacting atom is one of the top Hf atoms, chosen for its low coordination. It starts with 6 F as neighbours, of which 2 F are terminal.", "notation": "Each energy is that of its equation's right side less the left, so it's negative where energy is released. What isn't in square brackets is a gas. acac is acetylacetonate.", "series": [{"series": "On fluorides and fluorinated surfaces, a metal atom takes 4 acac in exchange for the surface's halide", "what_changes": "the surface", "here": "amorphous HfF₄"}, {"series": "On surfaces of HfF₄, a metal atom takes 4 acac in exchange for the surface's halide", "what_changes": "the face or the site", "here": "amorphous HfF₄"}, {"series": "On amorphous HfF₄, one Hf atom takes 4 of an anionic ligand in exchange for the surface's halide", "what_changes": "the ligand", "here": "acac"}, {"series": "On amorphous HfF₄, one Hf atom takes one acac after another", "what_changes": "their number", "here": 4}, {"series": "On fluorides and fluorinated surfaces, a metal atom takes as many acac as its valence", "what_changes": "the surface", "here": "amorphous HfF₄"}], "method": {"slab": "The slab is the lowest of 16 melts that were quenched within about 25 ps by the learned potential PET-MAD with D3(BJ). Both its sides were relaxed in r²SCAN+rVV10 before its lowest atoms were held. For this record DFT relaxed all but the 41 held atoms of the slab's 105 (Hf₂₁F₈₄), in a periodic cell of 11.80 by 11.80 Å at 90° (1.39 nm²) that is 30 Å high.", "dft": "Plane-wave PAW DFT in our DFT code, with a cutoff of 570 eV (around which the plane waves fade out), the Γ point alone, Gaussian smearing of 0.02 eV and a dipole correction. Each gas is one molecule in a box, at the same cutoff. Structures were converged on r²SCAN+rVV10's own forces, to 0.03 eV/Å unless a doubt says otherwise, by our optimiser, in which a learned potential only chooses the next point. Each energy is then a single point with a search for lower electronic states, magnetic ones included. The values in HSE06-D3(BJ), rev-vdW-DF2, RPBE and ωB97M-V are such single points on r²SCAN+rVV10's structures, and not those methods' own minima or saddles. RPBE has no dispersion term, so can put a state that dispersion binds, as it does a large adsorbed molecule, far too high.", "search": "Each changed surface was searched with the potential PET-MAD-S 1.6, learned from r²SCAN without spin, with D3(BJ) added, in 480 to 528 relaxations from random starts, short hot dynamics, ligands placed anew and hops of anions. Only forms in which every ligand is whole and bonded to the reacting atom, and no other metal atom has moved by over 1.6 Å, were counted. Those counts include a deeper search, from new starts and with more moves of anions, for the surface with 3 acac on its Hf atom and 3 F fewer, the surface with 4 acac on its Hf atom and 4 F fewer and the surface without its Hf atom and 4 F. Molecules' shapes and spins were searched with the learned potential OrbMol-v2. DFT relaxed the lowest one or few of each, and its own lowest is given. A lower form may exist."}, "known_errors": ["This sort missed our check against the temperatures at which chlorosilanes and TiCl₄ begin to etch fluoride powders, which tests only an order. Over 17 cases, the energy of an atom's whole removal from one flat face in r²SCAN+rVV10 put 28 of 38 like pairs (74%) in the measured order, where the mark was 75% and chance gives 50%. Those cases rest on seven slabs, and no other ligand or sort of surface was tested.", "A search with twice the effort and another seed led DFT to a form of one of the changed surfaces over 0.1 eV lower in 11 of 46 repeated cases (by up to 1.33 eV). Those repeats were made without any deeper search. On halides, slabs with 1.5 to 2.1 times the atoms changed 12 cases' energies by 0.076 eV on average (2.1% of their mean size), and by at most 0.22. VASP, on the same structures and where it found the same total moments, changed 26 cases' energies by 0.035 eV on average (1.3% of their mean size), and by at most 0.18. A finer k-mesh changed 24 cases' energies by 0.007 eV on average (0.2% of their mean size), and by at most 0.08.", "With two or more ligands on the atom, one search alone can miss a far lower form. ", "Molecules and crystals passed our check of the changes between like cases, against measured or tabulated enthalpies, which include the vibrations that these energies lack. r²SCAN+rVV10's mean errors, with their shares of the enthalpies' mean size, were 0.17 eV (5%) for 19 sublimations of halides, 0.10 eV (9%) for 13 gaseous dimers and adducts, 0.31 eV (33%) for 9 gas reactions that each exchange two to four F for Cl (half of it from InF₃ alone) and 0.33 eV (35%) for 4 reactions that form gaseous acetylacetonates. In the first two groups its values mostly lie above the enthalpies. On r²SCAN+rVV10's structures the four shares were 4, 8, 50 and 52% in HSE06-D3(BJ); 11, 10, 39 and 46% in rev-vdW-DF2; 43, 42, 41 and 53% in RPBE; 4, 5, 35 and 24% in ωB97M-V.", "Energies are electronic ones, extrapolated to no smearing, with no zero-point, thermal or entropy terms and no spin–orbit coupling. They hold for this slab and coverage, and the slab's size wasn't varied for this case.", "These are differences between minima. No barrier was calculated, nor any decomposition of the ligands, and each gas is the one written molecule, though some would condense or form larger ones."], "doubts": ["An amorphous surface has many unlike sites, and this is one site of one small model.", "Some of these results are doubtful; see the notes after them."], "values": [{"quantity": "energy to take up the last ligand from its acid", "definition": "[the surface with 3 acac on its Hf atom and 3 F fewer] + Hacac → [the surface with 4 acac on its Hf atom and 4 F fewer] + HF", "eV": {"r²SCAN+rVV10": 0.77, "HSE06-D3(BJ)": 0.66, "rev-vdW-DF2": 0.64, "RPBE": 0.97, "ωB97M-V": 0.79}, "agreement": "The 4 methods with dispersion agree on the sign, and span 0.15 eV, or 19% of r²SCAN+rVV10's value. RPBE, without dispersion, has the same sign as r²SCAN+rVV10."}, {"quantity": "energy for the atom to leave with its ligands", "definition": "[the surface with 4 acac on its Hf atom and 4 F fewer] → [the surface without its Hf atom and 4 F] + Hf(acac)₄", "eV": {"r²SCAN+rVV10": 2.98, "HSE06-D3(BJ)": 2.92, "rev-vdW-DF2": 2.28, "ωB97M-V": 3.08}}, {"quantity": "energy for the atom to leave as its plain halide", "definition": "[the starting surface] → [the surface without its Hf atom and 4 F] + HfF₄", "eV": {"r²SCAN+rVV10": 3.0, "HSE06-D3(BJ)": 2.72, "rev-vdW-DF2": 2.23, "ωB97M-V": 3.05}}, {"quantity": "energy of the whole removal from this site", "definition": "[the starting surface] + 4 Hacac → [the surface without its Hf atom and 4 F] + Hf(acac)₄ + 4 HF", "eV": {"r²SCAN+rVV10": 2.95, "HSE06-D3(BJ)": 2.78, "rev-vdW-DF2": 2.58, "RPBE": 2.6, "ωB97M-V": 2.61}, "agreement": "The 4 methods with dispersion agree on the sign, and span 0.37 eV, or 13% of r²SCAN+rVV10's value. RPBE, without dispersion, has the same sign as r²SCAN+rVV10."}, {"quantity": "energy to take up the last ligand from another reagent", "definition": "[the surface with 3 acac on its Hf atom and 3 F fewer] + Sn(acac)₂ → [the surface with 4 acac on its Hf atom and 4 F fewer] + SnF(acac)", "eV": {"r²SCAN+rVV10": 0.54, "HSE06-D3(BJ)": 0.44, "rev-vdW-DF2": 0.37, "RPBE": 0.4, "ωB97M-V": 0.64}, "agreement": "The 4 methods with dispersion agree on the sign, and span 0.27 eV, or 50% of r²SCAN+rVV10's value. RPBE, without dispersion, has the same sign as r²SCAN+rVV10."}, {"quantity": "energy of the whole removal from this site by that reagent", "definition": "[the starting surface] + 4 Sn(acac)₂ → [the surface without its Hf atom and 4 F] + Hf(acac)₄ + 4 SnF(acac)", "eV": {"r²SCAN+rVV10": 2.04, "HSE06-D3(BJ)": 1.87, "rev-vdW-DF2": 1.53, "ωB97M-V": 2.02}}], "notes": ["In the search for the surface with 3 acac on its Hf atom and 3 F fewer, the learned potential met a form 0.39 eV below its own lowest, in which a ligand was no longer bonded to the reacting atom, and which DFT didn't calculate. That form was passed over, so the state may be metastable.", "With 3 acac, 2 of the surface's own F have gone to new sites, and that state's energy includes this, on which the methods can differ much.", "In the search for the surface with 4 acac on its Hf atom and 4 F fewer, the learned potential met a form 0.16 eV below its own lowest, in which a ligand was no longer bonded to the reacting atom, and which DFT didn't calculate. That form was passed over, so the state may be metastable.", "With 4 acac, the Hf atom has moved 3.8 Å from its site, and is already partly removed."], "states": {"about": "All of these are r²SCAN+rVV10's, unless a key names another method. An atom's number is its place in the cell, and a bonded neighbour is any atom within about 1.3 times the sum of the covalent radii. A slab's gap and edges are those of the whole thin slab at its k-points, surface states and underside included, so they aren't the material's own. Where a molecule has no bound empty level, its LUMO is a state of its box. The dipole is the whole cell's, and is positive where its positive end is on top. Numbers differ from state to state. Positions are those of the reacting atom, its ligands and their bonded neighbours, or of the atoms around a vacancy, with the vacuum along +z.", "each": [{"state": "the starting surface", "formula": "Hf₂₁F₈₄", "bonded_neighbours_Å": {"Hf101": "F58 1.88, F29 1.88, F81 2.06, F43 2.08, F40 2.08, F64 2.14"}, "bonds_that_tie_it_to_the_surface_Å": {"Hf101": [2.06, 2.08, 2.08, 2.14]}, "bader_charges_e": {"Hf101": 2.89}, "gap_eV": {"r²SCAN+rVV10": 6.51, "HSE06-D3(BJ)": 8.09}, "band_edges_from_the_vacuum_eV": {"r²SCAN+rVV10": {"highest_filled": -10.42, "lowest_empty": -3.9}, "HSE06-D3(BJ)": {"highest_filled": -11.54, "lowest_empty": -3.45}}, "dipole_e_Å": 0.31, "positions_Å": "F29 11.54 6.23 16.30; F40 10.16 8.56 15.70; F43 10.86 7.35 13.63; F58 8.60 5.91 16.45; F64 8.46 6.97 13.86; F81 10.44 4.86 14.20; Hf101 9.96 6.53 15.32"}, {"state": "the surface with 3 acac on its Hf atom and 3 F fewer", "formula": "Hf₂₁C₁₅H₂₁O₆F₈₁", "other_starts_relaxed_by_dft_lie_higher_by_eV": [0.15, 0.31, 0.43, 0.47, 0.62, 0.64], "bonded_neighbours_Å": {"Hf98": "O103 2.08, O131 2.12, O117 2.12, O109 2.13, O137 2.17, F56 2.13, F29 2.22, F62 2.36"}, "bonds_that_tie_it_to_the_surface_Å": {"Hf98": [2.13, 2.22, 2.36]}, "ligands'_bonds_to_metal_atoms_Å": ["acac: O103–Hf98 2.08, O109–Hf98 2.13", "acac: O117–Hf98 2.12, O123–Hf96 1.97", "acac: O131–Hf98 2.12, O137–Hf98 2.17"], "rise_from_its_starting_place_Å": 0.59, "bader_charges_e": {"Hf98": 2.85, "O103": -1.23, "O109": -1.23, "O117": -1.25, "O123": -1.26, "O131": -1.24, "O137": -1.25, "sum over the ligands": -1.8}, "gap_eV": {"r²SCAN+rVV10": 3.02, "HSE06-D3(BJ)": 3.86}, "dipole_e_Å": 2.02}, {"state": "the surface with 4 acac on its Hf atom and 4 F fewer", "formula": "Hf₂₁C₂₀H₂₈O₈F₈₀", "other_starts_relaxed_by_dft_lie_higher_by_eV": [0.17, 0.17, 0.22, 0.23], "bonded_neighbours_Å": {"Hf97": "O130 2.06, O108 2.08, O102 2.09, O144 2.16, O136 2.17, O150 2.31, O122 2.42, F28 2.12"}, "bonds_that_tie_it_to_the_surface_Å": {"Hf97": [2.12]}, "ligands'_bonds_to_metal_atoms_Å": ["acac: O102–Hf97 2.09, O108–Hf97 2.08", "acac: O116–Hf95 2.10, O122–Hf95 2.21, O122–Hf97 2.42", "acac: O130–Hf97 2.06, O136–Hf97 2.17", "acac: O144–Hf97 2.16, O150–Hf95 2.23, O150–Hf97 2.31"], "rise_from_its_starting_place_Å": 2.57, "bader_charges_e": {"Hf97": 2.8, "O102": -1.23, "O108": -1.25, "O116": -1.24, "O122": -1.26, "O130": -1.24, "O136": -1.24, "O144": -1.25, "O150": -1.28, "sum over the ligands": -2.49}, "gap_eV": {"r²SCAN+rVV10": 2.96, "HSE06-D3(BJ)": 3.75}, "band_edges_from_the_vacuum_eV": {"r²SCAN+rVV10": {"highest_filled": -5.33, "lowest_empty": -2.37}, "HSE06-D3(BJ)": {"highest_filled": -5.77, "lowest_empty": -2.01}}, "dipole_e_Å": 2.62, "positions_Å": "F28 8.16 3.79 15.82; Hf95 6.74 2.32 15.61; Hf97 8.59 4.02 17.88; O102 10.06 5.21 16.99; C103 11.33 5.23 17.02; C104 11.98 6.44 16.44; C105 12.11 4.17 17.52; C106 11.55 2.99 17.97; C107 12.39 1.80 18.31; O108 10.28 2.82 18.10; H109 11.36 7.32 16.61; H110 12.02 6.28 15.36; H111 12.99 6.59 16.81; H112 13.19 4.25 17.44; H113 12.17 1.01 17.59; H114 12.11 1.43 19.30; H115 13.45 2.03 18.25; O116 5.56 1.11 16.86; C117 4.66 1.30 17.73; C118 3.82 0.12 18.06; C119 4.44 2.55 18.34; C120 5.25 3.65 18.13; C121 4.98 4.92 18.86; O122 6.27 3.64 17.32; H123 4.45 -0.77 18.11; H124 3.25 0.24 18.98; H125 3.12 -0.03 17.24; H126 3.62 2.65 19.04; H127 5.82 5.15 19.52; H128 4.90 5.74 18.14; H129 4.07 4.85 19.44; O130 7.65 5.85 17.95; C131 8.02 7.02 18.31; C132 7.28 8.14 17.67; C133 9.03 7.24 19.24; C134 9.72 6.19 19.86; C135 10.73 6.48 20.93; O136 9.55 4.96 19.59; H137 6.21 7.92 17.63; H138 7.62 8.19 16.62; H139 7.46 9.10 18.14; H140 9.26 8.25 19.53; H141 10.78 7.54 21.18; H142 11.71 6.15 20.57; H143 10.50 5.90 21.82; O144 7.72 3.15 19.65; C145 7.81 1.99 20.16; C146 7.41 1.88 21.60; C147 8.25 0.86 19.46; C148 8.41 0.83 18.09; C149 9.02 -0.35 17.42; O150 8.08 1.83 17.34; H151 6.38 2.23 21.70; H152 8.03 2.55 22.20; H153 7.49 0.87 21.98; H154 8.46 -0.04 20.02; H155 8.37 -0.74 16.64; H156 9.26 -1.14 18.12; H157 9.94 -0.01 16.93"}, {"state": "Hacac", "formula": "C₅H₈O₂", "bonded_neighbours_Å": {"H1": "O8 1.03"}, "bader_charges_e": {"H1": 0.65, "O8": -1.2}}, {"state": "HF", "formula": "HF", "bonded_neighbours_Å": {"H1": "F2 0.92"}, "bader_charges_e": {"H1": 0.72, "F2": -0.72}}, {"state": "the surface without its Hf atom and 4 F", "formula": "Hf₂₀F₈₀", "other_starts_relaxed_by_dft_lie_higher_by_eV": [0.06, 0.06, 0.12, 0.28], "bonded_neighbours_Å": {"F39": "Hf86 2.06, Hf93 2.19", "F60": "Hf91 1.89", "Hf86": "F40 1.87, F39 2.06, F75 2.07, F38 2.09, F29 2.10, F41 2.11, F4 2.19", "Hf85": "F17 2.03, F23 2.03, F69 2.04, F49 2.05, F10 2.07, F77 2.08, F63 2.14", "Hf91": "F60 1.89, F30 1.95, F72 2.06, F28 2.10, F66 2.12, F59 2.15, F26 2.18", "F54": "Hf88 1.89", "F77": "Hf85 2.08, Hf99 2.17", "Hf88": "F34 1.89, F54 1.89, F79 2.11, F19 2.13, F64 2.19, F72 2.19, F8 2.30"}, "gap_eV": {"r²SCAN+rVV10": 6.17, "HSE06-D3(BJ)": 7.77}, "dipole_e_Å": 0.2, "positions_Å": "F39 10.83 -3.71 14.05; F54 17.35 -6.09 15.37; F60 8.37 -4.95 13.74; F77 12.93 -8.37 13.70; Hf85 11.38 -7.84 12.42; Hf86 11.46 -1.85 14.67; Hf88 15.67 -5.58 14.66; Hf91 7.07 -4.49 12.45"}, {"state": "Hf(acac)₄", "formula": "HfC₂₀H₂₈O₈", "other_starts_relaxed_by_dft_lie_higher_by_eV": [0.0], "bonded_neighbours_Å": {"Hf1": "8 O at 2.15 to 2.19"}, "bader_charges_e": {"Hf1": 2.81, "O2": -1.24, "O8": -1.24, "O16": -1.24, "O22": -1.24, "O30": -1.24, "O36": -1.24, "O44": -1.24, "O50": -1.24}, "homo_lumo_gap_eV": {"r²SCAN+rVV10": 3.56, "HSE06-D3(BJ)": 4.37}, "positions_Å": "Hf1 10.89 11.56 10.70; O2 10.85 9.41 10.53; C3 11.74 8.51 10.58; C4 11.23 7.12 10.84; C5 13.10 8.73 10.40; C6 13.60 9.99 10.04; C7 15.05 10.17 9.71; O8 12.89 11.04 9.97; H9 10.46 6.87 10.10; H10 10.74 7.10 11.82; H11 12.02 6.37 10.81; H12 13.78 7.89 10.43; H13 15.14 10.59 8.70; H14 15.61 9.23 9.76; H15 15.49 10.90 10.40; O16 9.60 13.33 10.81; C17 8.40 13.51 11.17; C18 7.79 14.83 10.76; C19 7.65 12.59 11.91; C20 8.23 11.42 12.42; C21 7.43 10.52 13.31; O22 9.42 11.06 12.20; H23 8.41 15.64 11.14; H24 6.77 14.94 11.11; H25 7.81 14.89 9.67; H26 6.64 12.84 12.17; H27 7.35 9.54 12.83; H28 6.43 10.90 13.51; H29 7.96 10.38 14.25; O30 11.94 10.87 12.50; C31 13.03 11.21 13.06; C32 13.56 10.25 14.09; C33 13.72 12.39 12.77; C34 13.19 13.36 11.93; C35 13.90 14.67 11.74; O36 12.10 13.24 11.29; H37 12.80 10.09 14.85; H38 14.48 10.60 14.55; H39 13.73 9.28 13.61; H40 14.64 12.60 13.30; H41 13.21 15.49 11.98; H42 14.17 14.78 10.69; H43 14.79 14.75 12.35; O44 11.18 12.52 8.80; C45 10.40 12.93 7.89; C46 11.00 13.92 6.93; C47 9.08 12.51 7.74; C48 8.53 11.51 8.55; C49 7.15 10.99 8.26; O50 9.13 10.99 9.53; H51 11.30 14.81 7.49; H52 10.31 14.20 6.14; H53 11.91 13.50 6.50; H54 8.50 12.90 6.91; H55 6.69 11.46 7.39; H56 6.52 11.15 9.14; H57 7.21 9.91 8.11"}, {"state": "HfF₄", "formula": "HfF₄", "bonded_neighbours_Å": {"Hf1": "F5 1.89, F2 1.89, F4 1.89, F3 1.89"}, "bader_charges_e": {"Hf1": 2.78, "F5": -0.69}}, {"state": "Sn(acac)₂", "formula": "SnC₁₀H₁₄O₄", "bonded_neighbours_Å": {"Sn1": "O8 2.15, O22 2.15, O2 2.26, O16 2.26"}, "bader_charges_e": {"Sn1": 1.45, "O22": -1.25}}, {"state": "SnF(acac)", "formula": "SnC₅H₇O₂F", "bonded_neighbours_Å": {"Sn1": "F2 1.96, O9 2.13, O3 2.13"}, "bader_charges_e": {"Sn1": 1.44, "F2": -0.76, "O9": -1.25}}]}, "notes_on_the_results": {"doubts": ["In the surface with 3 acac on its Hf atom and 3 F fewer the ligands come within 2.8 Å of their periodic images, so its energy is that of a crowded layer.", "In the surface with 3 acac on its Hf atom and 3 F fewer, 9 atoms that lay over 6 Å from the site have moved by over 0.9 Å, so its energy includes a wider rearrangement, and may depend on the cell.", "In the surface with 4 acac on its Hf atom and 4 F fewer the ligands come within 2.2 Å of their periodic images, so its energy is that of a crowded layer.", "In the surface with 4 acac on its Hf atom and 4 F fewer, 5 atoms that lay over 6 Å from the site have moved by over 0.9 Å, so its energy includes a wider rearrangement, and may depend on the cell."]}, "run_times": ["r²SCAN+rVV10 relaxation in our DFT code, with the learned potential PET-MAD choosing the steps, 23 runs (100 to 157 atoms): 50 to 394 s each on 16 vCPUs (AMD EPYC, Intel Xeon).", "r²SCAN+rVV10 single point in our DFT code, with a search for lower electronic states, 23 runs (100 to 157 atoms): 89 to 973 s each on 16 vCPUs (AMD EPYC, Intel Xeon).", "search for low forms with the learned potential PET-MAD and D3(BJ), 11 runs (100 to 157 atoms): 1,442 to 7,773 s each on 16 vCPUs (AMD EPYC, Intel Xeon).", "search for low forms with the learned potential PET-MAD and D3(BJ) (105 atoms): 1,984 s on 32 vCPUs (AMD EPYC).", "rev-vdW-DF2 single point in our DFT code, with a search for lower electronic states, 5 runs (100 to 157 atoms): 50 to 164 s each on 16 vCPUs (AMD EPYC, AMD EPYC 9755, Intel Xeon).", "RPBE single point in our DFT code, with a search for lower electronic states, 5 runs (100 to 157 atoms): 32 to 105 s each on 16 vCPUs (AMD EPYC, Intel Xeon).", "HSE06-D3(BJ) single point in our DFT code, with a search for lower electronic states (105 atoms): 20 s on one H200.", "ωB97M-V single point in our DFT code, with a search for lower electronic states (105 atoms): 47 s on one H200.", "HSE06-D3(BJ) single point in our DFT code, with a search for lower electronic states, 4 runs (100 to 157 atoms): 699 to 877 s each on 16 vCPUs (AMD EPYC, Intel Xeon).", "ωB97M-V single point in our DFT code, with a search for lower electronic states, 4 runs (100 to 157 atoms): 3,264 to 5,285 s each on 16 vCPUs (Intel Xeon).", "search for a molecule's low forms with the learned potential OrbMol-v2, 6 runs (2 to 57 atoms): 16 to 932 s each on 8 vCPUs (AMD EPYC, Intel Xeon).", "r²SCAN+rVV10 relaxation of a molecule in our DFT code, with the learned potential OrbMol-v2 choosing the steps, 7 runs (2 to 57 atoms): 12 to 823 s each on 16 vCPUs (AMD EPYC).", "r²SCAN+rVV10 single point of a molecule in our DFT code, with a search for lower electronic states, 4 runs (2 to 16 atoms): 32 to 57 s each on 8 vCPUs (AMD EPYC).", "rev-vdW-DF2 single point of a molecule in our DFT code, with a search for lower electronic states, 4 runs (2 to 16 atoms): 18 to 34 s each on 8 vCPUs (AMD EPYC).", "RPBE single point of a molecule in our DFT code, with a search for lower electronic states, 4 runs (2 to 16 atoms): 9 to 20 s each on 8 vCPUs (AMD EPYC).", "HSE06-D3(BJ) single point of a molecule in our DFT code, with a search for lower electronic states, 5 runs (5 to 57 atoms): 11 to 19 s each on one H200.", "ωB97M-V single point of a molecule in our DFT code, with a search for lower electronic states, 4 runs (15 to 57 atoms): 21 to 52 s each on one H200.", "HSE06-D3(BJ) single point of a molecule in our DFT code, with a search for lower electronic states (2 atoms): 19 s on 8 vCPUs (AMD EPYC).", "ωB97M-V single point of a molecule in our DFT code, with a search for lower electronic states (2 atoms): 66 s on 8 vCPUs (AMD EPYC).", "r²SCAN+rVV10 single point of a molecule in our DFT code, with a search for lower electronic states, 3 runs (29 to 57 atoms): 47 to 133 s each on 16 vCPUs (AMD EPYC).", "rev-vdW-DF2 single point of a molecule in our DFT code, with a search for lower electronic states, 2 runs (29 to 57 atoms): 32 to 49 s each on 16 vCPUs (AMD EPYC).", "RPBE single point of a molecule in our DFT code, with a search for lower electronic states, 2 runs (29 to 57 atoms): 17 to 44 s each on 16 vCPUs (AMD EPYC).", "ωB97M-V single point of a molecule in our DFT code, with a search for lower electronic states (5 atoms): 17 s on one H100."]}